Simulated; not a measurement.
{"formula": "V0.5Pd0.5F3", "space_group": "C2/c", "property": "random alloy", "of": {"alloy": "V1-xPdxF3", "x": 0.5}, "method": {"name": "r²SCAN+U (U = 1 eV on V) on a special quasirandom cell of 64 atoms, at 0 K and without the entropy of mixing", "program": "The DFT code, and icet 4.0 for the arrangement", "known_error": "We have no test on such alloys, and in our tests on eight alloys of two metals, the mixing energy missed the measured or fitted one by 17 meV per atom on average, and by 48 in Cu–Au."}, "notes": ["r²SCAN+U can choose the wrong magnetic order for an end member, or give one to a crystal that really has none.", "The distances are means over each shared site's 6 nearest atoms.", "The formation energy is relative to fcc Pd (ferromagnetic in r²SCAN, unlike the real metal; the moments lower that metal by about 10 meV per Pd atom), V's fitted energy and F₂'s fitted energy.", "The PdF₂ on the hull lies 2 meV per atom below its usual form, which is in space group P4_2/mnm (COD 2310524)."], "caution": "Some of these results are doubtful; see the notes after them.", "structure": {"cell": {"a": 8.69, "b": 5.075, "c": 5.465, "beta": 121.55}, "sites": [[{"V": 0.5, "Pd": 0.5}, "4c", 0.25, 0.25, 0], ["F", "4e", 0, 0.6115, 0.25], ["F", "8f", 0.1791, 0.0724, 0.2466]], "relaxed_in": "r²SCAN+U", "starting_structure": "one between the relaxed VF3 and PdF3, both begun in the structure of VF3, which is a measured one from the Crystallography Open Database"}, "values": {"mixing_energy_meV_per_atom": -14.1, "interaction_parameter_eV_per_shared_site": -0.225, "formation_energy_eV_per_atom": -2.359, "net_spin_moment_μB_per_atom": null, "mean_sizes_of_spin_moments_in_atomic_spheres_μB": {"Pd": 0.98, "V": 1.1}, "density_g_per_cm3": 4.39, "volume_Å3_per_atom": 12.83, "volume_above_vegards_law_percent": 1.1, "mean_nearest_neighbour_distances_Å": {"V–F": 1.9, "Pd–F": 2.1}}, "ground_state": {"method": "r²SCAN+U", "program": "dft", "energy_above_hull_meV_per_atom": 63}, "notes_on_the_results": {"notes": ["The cell has no gap in r²SCAN+U, so HSE06 wasn't run.", "Among measured and predicted phases the hull is of PdVF6 (P-1), and lies 77 meV per atom below the end members in this structure, from which the mixing energy is taken.", "The mixing energy takes the end members on the cell's own k-points, and would be −14.0 meV per atom with them on their usual meshes. In our tests on small cells of metals, the k-points left errors of up to 4 meV per atom in the mixing energy.", "The cell's spins were started in the antiferromagnetic order that was found for VF3, with its ions' orbitals filled as in the end members. No other start was tried, so a lower state may exist, and a real alloy's spins may be disordered. The mixing energy is taken from each end member's own lowest state, which for PdF3 is antiferromagnetic.", "The cell comes out as a metal with its U, which suits insulators: a U favours moments, and an order of charges or orbitals that would open a gap can be missed.", "The structure is the supercell's average, in VF3's symmetry, and the atoms lie up to 0.30 Å from its sites. A learned potential took the relaxation's first steps, and DFT finished it.", "The crystal lies 63 meV per atom above another structure of this formula, one from OQMD in space group P-1. That structure has a formation energy of −2.422 eV per atom and 12.9 Å³ per atom, and is listed with 8 atoms in its primitive cell. On its own mesh of k-points, that structure's gap is 1.2 eV in r²SCAN+U (a full calculation may find another magnetic order, and a gap that differs by about 1 eV).", "The cell's net moment of 0.09 μB per atom doesn't count as a value, since it may depend on this one arrangement, and on how its spins were started."]}, "run_times": {"this_property": ["r²SCAN+U single point, 23 runs: from 5 s (8 atoms, 6×6×6 k-mesh, light settings) to 19 s (16 atoms, 60 k-points, spin-polarised, light settings) on 4 vCPUs, summing to 3.7 min.", "r²SCAN+U single point, 11 runs (spin-polarised): from 7 s (16 atoms, 108 k-points, light settings) to 32 s (32 atoms, 96 k-points) on 16 vCPUs (AMD EPYC), summing to 2.3 min.", "r²SCAN+U single point (32 atoms, 128 k-points, spin-polarised): 5 s on one H100 GPU.", "r²SCAN+U search for the lowest filling of the orbitals, 3 runs (spin-polarised, light settings): from 25 s (8 atoms, 3×3×3 k-mesh) to 45 s (16 atoms, 18 k-points) on 4 vCPUs, summing to 1.7 min.", "r²SCAN+U relaxation (8 atoms, 196 k-points, spin-polarised, 8 steps): 57 s on 4 vCPUs (AMD EPYC 7R43).", "r²SCAN+U relaxation, 5 runs (spin-polarised): from 8 s (8 atoms, 384 k-points, 2 steps) to 89 s (32 atoms, 3×3×3 k-mesh, 19 steps) on 16 vCPUs (AMD EPYC), summing to 2.7 min.", "r²SCAN+U single point with band energies, 2 runs (16 atoms, 256 k-points, spin-polarised): 11 s (bands at 20 k-points) and 17 s (bands at 120 k-points) on 16 vCPUs (AMD EPYC).", "The learned potential PET-MAD, first guess at the structure, which DFT may not use (16 atoms): 14 s on 4 vCPUs (AMD EPYC).", "r²SCAN single point, 3 runs (16 atoms): from 14 s (140 k-points, light settings) to 19 s (60 k-points, spin-polarised) on 4 vCPUs (AMD EPYC), summing to 51 s.", "r²SCAN single point, 36 runs (spin-polarised): from 6 s (16 atoms, 140 k-points, light settings) to 58 s (32 atoms, 250 k-points) on 16 vCPUs (AMD EPYC), summing to 9.2 min.", "r²SCAN relaxation, 10 runs (spin-polarised): from 9 s (16 atoms, 90 k-points, 2 steps) to 1.7 min (32 atoms, 108 k-points, 13 steps) on 16 vCPUs (AMD EPYC), summing to 6.0 min.", "r²SCAN single point with band energies, 2 runs (16 atoms, 200 k-points, spin-polarised): 17 s (bands at 21 k-points) and 29 s (bands at 133 k-points) on 16 vCPUs (AMD EPYC).", "The learned potential PET-OMat, relaxations of the shaken end members, with the choice of their supercell (64 atoms): 37 s on 4 vCPUs (AMD EPYC).", "icet and the learned potential PET-OMat, search for a special quasirandom structure, and its relaxation to start DFT from (64 atoms): 66 s on 4 vCPUs (AMD EPYC).", "r²SCAN+U relaxation, unconverged, 4 runs (64 atoms, 12 k-points, spin-polarised, 6 steps): 4.0 to 5.0 min each on 16 vCPUs (AMD EPYC), summing to 18 min.", "r²SCAN+U relaxation (64 atoms, 12 k-points, spin-polarised, 3 steps): 1.7 min on 16 vCPUs (AMD EPYC).", "r²SCAN+U single point, 3 runs (spin-polarised): from 20 s (16 atoms, 500 k-points) to 9.5 min (64 atoms, 5×5×5 k-mesh) on 16 vCPUs (AMD EPYC), summing to 14 min.", "r²SCAN+U single point with band energies, 3 runs (64 atoms, 5×5×5 k-mesh, spin-polarised): from 13 min (bands at 60 k-points) to 21 min (bands at 200 k-points) on 16 vCPUs (AMD EPYC), summing to 48 min.", "Together these used 28 vCPU-hours and 5 s of an H100.", "Its runs, timed or not, include those on its pure end members."]}}